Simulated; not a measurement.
{"formula": "Nb3V3Rh2", "space_group": "R32", "property": "orbital make-up of the electronic states", "method": {"name": "r²SCAN, with Löwdin's projections of the states", "program": "our DFT code", "known_error": "In our tests on 61 crystals, our DFT code and VASP agreed within 0.05 eV on a centre and 1 point on a share nine times in ten, but another choice of orbitals often changes a share by 10 to 60% of itself, and typically moves a centre by 0.1 eV, or by 0.3 for an early metal's d and 0.7 for a metal's p."}, "notes": ["Our DFT code projects the states on free atoms' orbitals, made orthogonal by Löwdin's method, and our own script averages over energy, so counts and shares are approximate.", "A shell's centre is the mean energy of the middle 80% of its filled states, over all its element's atoms, and its marks are the means around their 10% and 90% points. Its count includes its share of the bonds, so a formally empty shell has one too.", "Energies are from the Fermi level, and states are counted down to −12 eV, or −17 for Nb 4d and V 3d. A shell may have gaps between its marks, so its centre is a mean and needn't be a level. Weight in a distant band can pull a mark far out, and the centre too.", "Densities of states are of both spins, and are converged to about 5%, except beside narrow peaks and in dips. Those at the Fermi level are averaged over about 0.1 eV, so beside a steep edge they take in its tail.", "The rest of the states lies in shells that aren't named, such as most elements' outer s, or in no orbital, as between the atoms. Most metals' empty p shells aren't projected on, so their neighbours' counts and shares take in part of that weight."], "values": {"filled_shells": {"Nb 4d": {"electrons_per_atom": 4.3, "centre_eV": -2.4, "lower_mark_eV": -4.5, "upper_mark_eV": -0.7}, "V 3d": {"electrons_per_atom": 3.8, "centre_eV": -1.74, "lower_mark_eV": -4.0, "upper_mark_eV": -0.4}, "Rh 4d": {"electrons_per_atom": 8.1, "centre_eV": -3.49, "lower_mark_eV": -4.6, "upper_mark_eV": -1.6}}, "states_at_the_fermi_level_per_eV_per_atom": 0.57, "mean_states_per_eV_per_atom_in_ranges_from_the_fermi_level": {"−1.5 to 0 eV": 1.07, "−0.3 to 0 eV": 0.62, "0 to 0.3 eV": 1.09, "0 to 1.5 eV": 1.07}, "shares_at_the_fermi_level_percent": {"V 3d": 51, "Nb 4d": 27, "Rh 4d": 14, "the rest": 8}, "states_at_the_fermi_level_per_eV_per_atom_of_its_element": {"Nb 4d": 0.41, "V 3d": 0.78, "Rh 4d": 0.33}}, "structure": {"cell": {"a": 7.006, "c": 8.613}, "sites": [["Nb", "9d", 0.2534, 0, 0], ["V", "9e", 0.7543, 0, 0.5], ["Rh", "6c", 0, 0, 0.2533]], "relaxed_in": "r²SCAN", "starting_structure": "a calculated one from the Open Quantum Materials Database"}, "ground_state": {"method": "r²SCAN", "program": "our DFT code", "energy_above_hull_meV_per_atom": 43, "magnetic_order": "none"}, "notes_on_the_results": {"notes": ["Within 1.5 eV of the Fermi level the density of states, per eV and atom and averaged over about 0.1 eV, is highest (1.65) at +0.35 eV. It stays above half of that from +0.08 to +1.03 eV. Within 1.5 eV of the Fermi level it is lowest (0.53) at −0.05 eV."]}, "run_times": {"this_property": ["Our DFT code, r²SCAN single point with density of states (8 atoms, 7×7×7 k-mesh, 13×13×13 k-mesh for the density of states): 25 s on 16 vCPUs (AMD EPYC)."]}}